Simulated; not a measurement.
{"formula": "Ba2GeIr3O12", "space_group": "R-3m", "property": "band gap", "method": {"name": "HSE06, without phonons or spin–orbit coupling", "program": "dft", "known_error": "In our tests HSE06 left no gap in two magnets that are measured to have one of about 1 eV or more."}, "notes": ["The calculation keeps the crystal's symmetry, so it could miss a gap that needs orbitals or charges to order, or atoms to pair.", "Spin–orbit coupling, which is left out, can open a gap in a partly filled 4d or 5d shell.", "An atomic sphere holds only a third to three quarters of a 4d or 5d ion's spin.", "The remaining notes are on the crystal's structure and ground state.", "Without a U, r²SCAN can turn an insulating oxide or halide with moments into a metal.", "The magnetic orders were compared without spin–orbit coupling, which is strong on Ir, and can change which is lowest.", "r²SCAN can give a metal moments that are too large, or that the real one lacks, and can choose the wrong order."], "values": {"band_gap_eV": 0.0, "sizes_of_the_largest_moments_within_atomic_spheres_μB": {"Ir": 0.69, "O": 0.21}}, "structure": {"cell": {"a": 7.055, "c": 16.926}, "sites": [["Ba", "6c", 0, 0, 0.3554], ["Ge", "3a", 0, 0, 0], ["Ir", "9d", 0.5, 0, 0.5], ["O", "18h", 0.1291, 0.8709, 0.9422], ["O", "18h", 0.1341, 0.8659, 0.2003]], "relaxed_in": "r²SCAN", "starting_structure": "a calculated one from the Alexandria database"}, "ground_state": {"method": "r²SCAN", "program": "dft", "energy_above_hull_meV_per_atom": 74, "band_gap_eV": 0.0, "band_gap_with_spin_orbit_eV": 0.0, "magnetic_order": "antiferromagnetic"}, "notes_on_the_results": {"notes": ["The bands touch, cross or nearly do, so any gap is under 0.05 eV.", "The band edges aren't followed once the gap has closed, so how far the bands overlap or have crossed is unknown.", "The remaining notes are on the crystal's structure and ground state.", "Spin–orbit coupling takes the ground state's density of states at the Fermi level from 0.09 to 0.24 per eV per atom."]}, "run_times": {"this_property": ["HSE06 single point with band energies, 2 runs (36 atoms, 32 k-points, bands at 1 k-point, spin-polarised): 60 to 61 s each on 32 vCPUs (AMD EPYC).", "PBEsol+U single point, 6 runs (36 atoms, 2×2×2 k-mesh, spin-polarised): 10 to 19 s each on 4 vCPUs, summing to 85 s.", "PBEsol+U search for the lowest filling of the orbitals (36 atoms, 2×2×2 k-mesh, spin-polarised, light settings): 3.1 min on 4 vCPUs (Intel Xeon).", "Together these used 83 vCPU-minutes."]}}